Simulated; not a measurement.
{"fragment": "CH3CH2CHCH2", "formula": "C4H8", "face": "Rh(100)", "about": "Part of a network of reactions for the thermal atomic layer deposition of Rh on itself. The slab was cut from the crystal at rev-vdW-DF2's lattice (a = 3.811 Å), and is 7.6 Å thick, with its lowest 60% of atoms held. In rev-vdW-DF2 its surface energy is 14% above that of the lowest face that was tried, (111). In rev-vdW-DF2's tests of this slab with Cl, CO and an adatom, a finer k-mesh than the energies' moved an energy of adsorption by up to 0.01 eV (0.6%), a wider cell (where the site was the same) by 0.007 eV (0.4%), and more held layers by 0.02 eV (1.1%), where the percentages are of those energies' mean size.", "method": "Plane-wave PAW DFT. rev-vdW-DF2 made the structures and vibrations, from starts that learned potentials proposed, and r²SCAN+rVV10, optB88-vdW and RPBE are single points on those structures. optB88-vdW is close kin to rev-vdW-DF2, so their agreement shows little, and RPBE has no dispersion, so it binds large fragments too weakly. A star marks what is adsorbed. Each fragment is alone in its cell on a clean face, where a film that grows is crowded and rough. Energies are electronic, with no zero-point energy unless they say so. The slab is Rh80, with its lowest 48 atoms held, in a cell of 1.16 nm² by 25 Å, with a dipole correction. Its k-mesh is 2×2 shifted for structures and 3×3 for energies, which are extrapolated from a Gaussian smearing of 0.2 eV. Each energy had a search for lower electronic states. rev-vdW-DF2's also tested for a magnet, and the other methods have spin only where it found one. Free molecules and solids were relaxed in rev-vdW-DF2 too, in cells and meshes of their own, and each method has one cutoff for them and the slab. Atoms count as bonded within 1.22 times the sum of their covalent radii plus 0.1 Å, and hollows of different stacking aren't told apart. Wavenumbers are with the slab held still, so by the reduced mass the stretch of a bond to one of its atoms is too low, by up to about half where that atom is much the lighter.", "search": "The learned potential PET-MAD relaxed 112 starts, which were made by docking it at random sites. It then tried 64 changes to the lowest. Another learned potential relaxed 144 more starts. DFT relaxed 5 of the proposed structures.", "known_errors": ["Against 9 binding energies of H, O and small molecules on Ru, Rh and Ir, derived from measurements, the mean absolute error was 0.33 eV (29% of the mean size) in rev-vdW-DF2, 0.49 (43%) in r²SCAN+rVV10, 0.33 (29%) in optB88-vdW and 0.29 (25%) in RPBE. In rev-vdW-DF2, all of them were too strong. RPBE's error is mostly that of NH₃ and two alkanes, which it binds too weakly or not at all. In rev-vdW-DF2, 7 differences between them of over 0.2 eV (0.61 on average) were 25% off, and 100% had the right sign. So rev-vdW-DF2 missed our pass mark (0.2 eV and 25%, with differences under 50% off and 85% right in sign). Trends between faces are barely tested. No measured case had a halogen, a precursor or a large ligand, or was on Mo or a compound.", "A random 75 early fragments were searched again, about three times as hard and from another seed. In rev-vdW-DF2 that found a state over 0.1 eV lower (3% of a mean formation energy) in 6 of them, by at most 0.8 eV. The larger ones among them had had about 50 to 65 starts on PET-MAD, where later ones have 112."], "adsorption_energy_eV": {"reaction": "CH3CH2CHCH2(g) → CH3CH2CHCH2*", "rev-vdW-DF2": -1.53, "r²SCAN+rVV10": -1.83, "optB88-vdW": -1.52, "RPBE": -0.31, "range": "1.52 eV, 117% of their mean size (0.31 eV without RPBE)", "signs": "agree"}, "formation_energy_eV": {"reaction": "4 CH4(g) → CH3CH2CHCH2* + 4 H2(g)", "rev-vdW-DF2": 1.94, "r²SCAN+rVV10": 2.06, "optB88-vdW": 1.92, "RPBE": 3.52, "range": "1.60 eV, 68% of their mean size (0.14 eV without RPBE)", "signs": "agree"}, "desorption": {"about": "Whole, by detailed balance with an ideal gas, assuming that every collision sticks with no barrier, on 15 sites a nm². It may react sooner. The adsorbate's atoms vibrate harmonically on a rigid slab, with imaginary modes and those under 50 cm⁻¹ raised to that, which understates the entropy of what is loosely bound.", "°C": [200, 300, 400], "rev-vdW-DF2_zero_point_change_on_adsorbing_eV": -0.05, "free_energy_of_adsorption_at_10_Pa_eV": {"rev-vdW-DF2": [-0.28, -0.01, 0.25], "r²SCAN+rVV10": [-0.58, -0.31, -0.05], "optB88-vdW": [-0.27, 0.0, 0.26]}, "log10_rate_constant_per_s": {"rev-vdW-DF2": [1.1, 3.9, 5.8], "r²SCAN+rVV10": [-2.1, 1.2, 3.6], "optB88-vdW": [1.2, 4.0, 5.9], "range": [3.3, 2.8, 2.3]}, "unbound_at_this_structure_or_too_weakly_bound_for_a_rate_in": ["RPBE"]}, "in_rev-vdW-DF2": {"bonded": "C to 1 Rh (×2)", "bonds_to_the_slab_Å": {"C1–Rh(s)": [2.13], "C4–Rh(s)": [2.14]}, "own_bonds_Å": {"C1–C4": 1.46, "C4–C6": 1.52, "C6–C9": 1.52}, "bader_charge_e": -0.09, "bader_charges_e": {"C1": -0.13, "C4": -0.09, "C6": 0.04, "C9": 0.02}, "work_function_eV": {"clean": 5.37, "with_it": 4.76}, "d_band_centre_of_the_bonded_atoms_when_clean_eV": -1.7, "largest_move_of_a_slab_atom_Å": 0.06, "wavenumbers_cm-1": "43 79 95 124 155 229 281 355 437 486 603 714 812 844 929 971 1017 1031 1102 1132 1192 1252 1312 1343 1372 1380 1405 1425 2579 2788 2892 2919 2927 2967 2997 3015", "poses_and_their_eV_above_it_on_the_structures_mesh": [["C to 1 Rh (×2)", 0.0], ["C to 2 Rh; C to 1 Rh", 0.02], ["C to 2 Rh; H to 1 Rh; C to 1 Rh", 0.02], ["C to 2 Rh (×2); H to 1 Rh (×2)", 0.03]], "structure_Å": "C1 0.00 0.00 2.07; H2 -0.90 0.51 2.46; H3 0.94 0.47 2.41; C4 -0.03 -1.46 2.14; H5 0.93 -1.92 2.44; C6 -1.23 -2.12 2.79; H7 -2.15 -1.99 2.15; H8 -1.48 -1.55 3.71; C9 -1.04 -3.59 3.13; H10 -1.94 -4.02 3.59; H11 -0.20 -3.73 3.82; H12 -0.82 -4.18 2.21; Rh(s) 0.04 0.69 0.05; Rh(s) 0.04 -1.96 0.06"}, "run_times": ["a search for a fragment's poses with the learned potential PET-MAD (92 atoms): 792 s on 16 vCPUs (Intel Xeon).", "relaxations with a learned potential, and not DFT (92 atoms): 20 s on one shared H100.", "rev-vdW-DF2 relaxation of a slab, 6 runs (80 to 92 atoms): 67 to 536 s each on 16 vCPUs (AMD EPYC, Intel Xeon).", "rev-vdW-DF2 single point on a slab, with a search for lower electronic states, 4 runs (80 to 92 atoms): 36 to 619 s each on 16 vCPUs (AMD EPYC).", "r²SCAN+rVV10 single point on a slab, with a search for lower electronic states, 2 runs (80 to 92 atoms): 157 to 428 s each on 16 vCPUs (AMD EPYC, Intel Xeon).", "optB88-vdW single point on a slab, with a search for lower electronic states, 2 runs (80 to 92 atoms): 110 to 129 s each on 16 vCPUs (AMD EPYC, Intel Xeon).", "RPBE single point on a slab, with a search for lower electronic states, 2 runs (80 to 92 atoms): 52 to 153 s each on 16 vCPUs (AMD EPYC, Intel Xeon).", "rev-vdW-DF2 force constants of an adsorbate by finite differences in the DFT code, 2 runs (92 atoms): 817 to 1,492 s each on 16 vCPUs (AMD EPYC, Intel Xeon)."]}